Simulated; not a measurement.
{"material": "amorphous Si₅₂B₄₈ oxynitride with 37% N", "family": "silicate glasses and oxynitrides", "design": {"base": "Si", "second": "B", "second_percent": 48, "third": null, "third_percent": 0, "fourth": null, "fourth_percent": 0, "nitrogen": 37}, "nominal_atomic_percent": {"B": 19.31, "N": 22.11, "O": 37.65, "Si": 20.92}, "method": "The learned potential PET-MAD-S 1.6 cooled 6 melts of about 100 atoms (starting temperature 3900 to 4400 K) at 110 to 120 K/ps, with its pressure corrected to DFT's, to 45% of their starting temperature, and then to 300 K in a few ps. r²SCAN+rVV10 then relaxed each glass's atoms and volume at 0 K. Springs kept the hot anions from pairing. So fast a quench leaves more disorder than a real glass has, and the composition may really crystallise or unmix. VASP then calculated the cells in r²SCAN+rVV10 at one k-point, without spin. A cell counts as relaxed if no force is over 0.15 eV/Å. A learned potential proposes how the ions follow a strain or a field, and directions in which it slides are pinned. That can leave one cell's modulus a fifth too high. The moduli are Voigt's averages, an upper bound. Neighbours are counted within 1.32 times the cation's usual distance to its three nearest anions, and their means are over the cations. The mean bond length averages each kind of bond's median. The formation energy is from the elements' crystals and molecules, whose runs had their own cutoff and k-meshes, with no correction. The electrons' responses are plain r²SCAN's. The spectrum is of independent electrons on a finer mesh, with the empty bands raised by HSE06's shift. Tauc's line is fitted where α is 30,000 to 200,000 per cm, and no gap is given where it ends well below the cells' lowest transitions. The index is at 633 nm, from ε∞ in a finite field, with that spectrum's dispersion.", "check_against_measurements": {"summary": "Against measurements on dense films and bulk glasses of oxides and oxynitrides, this method's mean error, and its root-mean-square error in a change, were: density 1% low and 5% (45 cases); Young's modulus 18% low and 21% (29 cases); index 1% high and 3% (34 cases); dielectric constant κ 3% low and 37% (76 cases); Tauc gap 13% low and 23% (31 cases, and 1 with no value). Over amorphous materials of all sorts, they were 1% high and 2% for 50 bond lengths, and 1% high and 13% for 53 coordination numbers. No formation energy or thermal conductivity was compared.", "properties": {"density": {"bar": "met", "least_change_taken_as_resolved": "12%"}, "Young's modulus": {"bar": "missed, with an error in a change of 21% (23% among films), against a bar of 11% and 64% for predicting no change", "least_change_taken_as_resolved": "26%"}, "refractive index": {"bar": "missed, with an error in a change of 4.1% among films, against a bar of 3.5% and 19% for predicting no change", "least_change_taken_as_resolved": "7%"}, "dielectric constant κ": {"bar": "missed, with an error in a change of 37% (45% among films), against a bar of 15% and 90% for predicting no change", "least_change_taken_as_resolved": "57%"}, "Tauc gap": {"bar": "missed, with an error in a change of 23%, against a bar of 9% and 39% for predicting no change", "least_change_taken_as_resolved": "26%"}, "mean bond length": {"bar": "missed, with an error in a change of 2.7% among films, against a bar of 2% and 22% for predicting no change", "least_change_taken_as_resolved": "4%"}, "mean coordination number": {"bar": "missed, with an error in a change of 13% (15% among films), against a bar of 10% and 69% for predicting no change", "least_change_taken_as_resolved": "17%"}}}, "caution": "Some of these results are doubtful; see the notes after them.", "density_g_per_cm3": {"mean": 2.161, "standard_error": 0.035, "cells": 6}, "youngs_modulus_gpa": {"mean": 76.76, "standard_error": 4.692, "cells": 6}, "refractive_index": {"mean": 1.616, "standard_error": 0.014, "cells": 4}, "static_dielectric_constant": {"mean": 4.495, "standard_error": 0.135, "cells": 4}, "tauc_gap_ev": {"mean": 5.496, "standard_error": 0.149, "cells": 4}, "mean_coordination": {"mean": 3.456, "standard_error": 0.022, "cells": 6}, "mean_bond_length_angstrom": {"mean": 1.564, "standard_error": 0.002, "cells": 6}, "formation_energy_ev_per_atom": {"mean": -2.001, "standard_error": 0.019, "cells": 6}, "reuss_lower_bound_on_youngs_modulus_gpa": 63.691, "neighbours": {"B": {"N": {"number": 1.56, "median_distance_angstrom": 1.452}, "O": {"number": 1.302, "median_distance_angstrom": 1.369}}, "N": {"B": {"number": 1.371, "median_distance_angstrom": 1.452}, "Si": {"number": 1.47, "median_distance_angstrom": 1.726}}, "O": {"B": {"number": 0.668, "median_distance_angstrom": 1.369}, "Si": {"number": 1.358, "median_distance_angstrom": 1.624}}, "Si": {"N": {"number": 1.552, "median_distance_angstrom": 1.726}, "O": {"number": 2.456, "median_distance_angstrom": 1.624}}}, "spectrum": {"note": "Near and below the gap it includes the defect states that so fast a quench leaves.", "photon_energy_ev": [4.5, 5.0, 5.5, 6.0, 6.5, 7.0, 7.5, 8.0, 8.5], "epsilon_2": [0.005, 0.021, 0.081, 0.146, 0.455, 0.988, 1.087, 1.335, 1.5]}, "notes_on_the_results": {"known_limit": "Over the 6 cells of amorphous Si₅₂B₄₈ oxynitride with 37% N, 17 of the 116 B atoms have only two neighbours. The learned potential's fast quench often leaves such atoms, so boron's coordination here, and the properties that depend on it, needn't be a real glass's.", "remarks": ["HSE06's highest filled and lowest empty levels at Γ, which may be a defect's, lie 5.35, 3.87, 3.15, 5.14 eV apart in the cells. It puts the six levels on each side of the gap 0.93 eV further apart, on average, than r²SCAN does.", "Tauc's line is fitted to the cells' mean r²SCAN spectrum of independent electrons, raised by that much, where α is 30,000 to 200,000 cm⁻¹. α first reaches 10,000 cm⁻¹ at 5.45 eV and 100,000 cm⁻¹ at 6.65 eV.", "The cells' own indices are 1.630, 1.645, 1.583, 1.606, and those cells' mean density is 2.153 g/cm³."]}, "run_times": ["melt and quench on the learned potential PET-MAD-S 1.6 (with VASP's single points, to correct its pressure), 6 runs (97 to 102 atoms): 5,414 to 8,262 s each on 4 vCPUs (AMD EPYC).", "r²SCAN+rVV10 relaxation in VASP, 6 runs (97 to 102 atoms): 357 to 521 s each on 16 vCPUs (AMD EPYC).", "r²SCAN response to a field in VASP, 4 runs (97 to 102 atoms): 1,184 to 1,527 s each on 16 vCPUs (AMD EPYC).", "r²SCAN+rVV10 force constants in VASP, 4 runs (97 to 102 atoms): 342 to 993 s each on 16 vCPUs (AMD EPYC).", "r²SCAN+rVV10 elastic constants in VASP, 6 runs (97 to 102 atoms): 545 to 1,250 s each on 16 vCPUs (AMD EPYC).", "HSE06 levels in VASP, 4 runs (97 to 102 atoms): 117 to 247 s each on 16 vCPUs (AMD EPYC).", "r²SCAN optical spectrum in VASP, 4 runs (97 to 102 atoms): 336 to 519 s each on 16 vCPUs (AMD EPYC).", "r²SCAN response to a field in VASP (again, by damped steps, as the Born charges had missed their sum rule), 3 runs (99 to 102 atoms): 1,108 to 2,759 s each on 16 vCPUs (AMD EPYC, Intel Xeon)."]}